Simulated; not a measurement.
{"formula": "La3Cu4Si4", "space_group": "Immm", "property": "optical response and colour of a metal", "method": {"name": "r²SCAN", "program": "dft", "known_error": "In our tests on 21 metals, its reflectance near 633 nm missed the measured one by 4 percentage points in the median, but by 19 to 28 in copper, TiN and AuAl₂, and in an earlier test by 38 in VN."}, "notes": ["The spectrum is that of independent particles, without local fields or spin–orbit coupling. The free electrons' damping isn't calculated, but taken as 0.1 eV. The transitions between bands are smeared by 0.1 eV, and their lifetimes, which would smooth peaks and dips, are left out.", "A reflectance is a flat surface's at normal incidence, and the colour is that of its mirror reflection in daylight. They and ε are means over polarisations. The film is free-standing and has that mean ε, and the sunlight is AM1.5G. The sphere is far smaller than the wavelength, and a value for a range is a mean over photon energy.", "r²SCAN puts the filled d bands of Cu too high, so any transitions from them begin too low, in a true metal by some tenths of an eV. r²SCAN misplaces the f levels of La, so the transitions from or to them are unreliable.", "The lowest plasmon is taken as the first energy at which ε₁ rises through zero with an ε₂ under 2, or under 5 if that zero is sharp. The strongest peak of energy loss can lie far higher. Over 8 eV ε₁ often grazes zero, so the plasmon can be many eV wide, and another zero could have counted. Its energy hasn't been tested against measurement."], "caution": "The crystal's structure or ground state is in some doubt; see the notes after the results.", "values": {"unscreened_plasma_energy_of_free_electrons_eV": 3.21, "least_unscreened_plasma_energy_over_polarisations_eV": 2.35, "polarisation_of_plasmon_and_onset": "along a", "lowest_plasmon_eV": 14.26, "interband_onset_eV": null, "reflectance_percent": {"450 nm": 43, "550 nm": 46, "633 nm": 44, "650 nm": 44}, "permittivity_at_633_nm": {"ε1": 4.2, "ε2": 14}, "interband_ε2": {"0.5 eV": 42, "0.75 eV": 38, "1 eV": 25, "1.25 eV": 20, "1.5 eV": 17, "2 eV": 14, "3 eV": 12, "5 eV": 8.2}, "colour_CIELAB": {"L*": 73, "a*": -1, "b*": 2, "C*": 2}, "sunlight_absorbed_by_an_opaque_piece_percent": 49, "daylight_through_a_10_nm_film_percent": 30, "width_of_hyperbolic_range_eV": 0.0, "absorption_of_a_small_sphere_in_water_um2_per_um3": {"400 to 700 nm": 16, "700 to 1350 nm": 7.1}, "mean_interband_ε2_from_800_to_2500_nm": 28}, "structure": {"cell": {"a": 4.189, "b": 4.272, "c": 23.859}, "sites": [["La", "2a", 0, 0, 0], ["La", "4j", 0.5, 0, 0.1527], ["Cu", "4i", 0, 0, 0.2498], ["Cu", "4j", 0.5, 0, 0.4025], ["Si", "4i", 0, 0, 0.4492], ["Si", "4j", 0.5, 0, 0.3025]], "relaxed_in": "r²SCAN", "starting_structure": "a calculated one from the Alexandria database"}, "ground_state": {"method": "r²SCAN", "program": "dft", "energy_above_hull_meV_per_atom": 0, "magnetic_order": "none"}, "notes_on_the_results": {"notes": ["The free electrons' plasma energy is 3.21 eV (3.7 along a, 3.4 along b and 2.3 along c). The plasmon is given for light polarised along a, where the crystal conducts best. That polarisation's ε₁ first rises through zero at 1.26 eV, but with an ε₂ of 15 that is too damped to count as a plasmon. The lowest zero that is sharp, or has little loss, is the plasmon at 14.26 eV.", "For light polarised along a, the ε₂ of the transitions between bands is already over 1 at 0.3 eV, the lowest energy that is looked at, so no onset is given. A clear window, in which it stays under 1 just above the plasmon, is looked for only where the plasmon lies under 5 eV.", "At 633 nm, depending on the polarisation, it reflects 42% along a, 42% along b and 49% along c, a contrast of 7 points.", "The absorption of a small sphere of it in water has no strong, clear peak between 0.5 and 5 eV, but rises to 57 μm² per μm³ by 5 eV. The sphere's plasmon needs ε₁ near −3.5 and a small ε₂.", "From 0.76 eV to 1.73 eV, ε₁ is negative for one polarisation and positive for another, and that is the widest of several such stretches. But to count as hyperbolic it has to be larger in size than ε₂ in both, and no such range is 0.05 eV wide. Within that stretch it comes nearest at 1.08 eV, where ε is −3.8 + 20i along a, 10 + 19i along b and −15 + 31i along c.", "The remaining notes are on the crystal's structure and ground state.", "Learned potentials relaxed some other structures of this formula and put them higher, and DFT didn't calculate them, so one may still be lower."]}, "run_times": {"this_property": ["r²SCAN single point with independent-particle optics (11 atoms, 288 k-points, 162 bands, k·p interpolation between the k-points): 2.9 min on 4 vCPUs (AMD EPYC)."]}}